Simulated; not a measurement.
{"formula": "Ta2FePtSn2", "space_group": "I-42d", "property": "lattice thermal conductivity", "of": {"temperature_K": 600}, "method": {"name": "the phonons' Boltzmann equation with three-phonon, four-phonon and isotope scattering, and wave-like tunnelling between branches, on forces from r²SCAN", "program": "The DFT code, phono3py 4.13 and FourPhonon 1.3, with our own scripts for the force constants", "known_error": "In our test of r²SCAN near 300 K on 44 crystals that are bonded in three dimensions, it lay typically 13% above single crystals' measured values and 50% above polycrystals', and one in ten was off by a factor of 2."}, "notes": ["The crystal is taken as perfectly ordered, and any mixing of its elements on one kind of site, as in a solid solution, would usually lower the conductivity, and greatly if their masses differ widely.", "The conductivity is a mean over directions, for the perfect lattice as it is at 0 K, whether or not that survives to this temperature.", "The force constants were fitted to the forces in 118 randomly displaced supercells, with Born charges found by perturbation theory with r²SCAN.", "The strongest bonds set the cubic forces' share, which says little of a loosely held atom.", "The carriers' medians are weighted by the heat that each mode carries, and that of the free path needn't be the product of the other two. These medians follow whichever modes still carry the heat, so more scattering can raise them.", "Branches are counted from the lowest at each wavevector.", "The phonons' mesh has 810 wavevectors, and a listed mode's share of the heat is that of all its equivalent wavevectors together. The modes nearest Γ also stand for the longer waves that the mesh misses, so their shares, and those of the lowest frequencies, depend on the mesh.", "Tunnelling between branches is in the conductivity, and is left out of the shares of the heat and of the medians.", "Wavevectors q are in the reciprocal axes of the conventional cell.", "The values leave out spin–orbit coupling.", "The remaining notes are on the crystal's structure and ground state.", "r²SCAN puts the magnetic metals Cr, Fe and Co too low in energy beside many of their compounds, so one that has been made can seem unstable, most of all where that element is among its competing phases.", "In an intermetallic compound, boride, carbide or silicide of a transition metal, the gap in r²SCAN can be too wide as well as too narrow."], "caution": "The crystal's structure or ground state is in some doubt; see the notes after the results.", "structure": {"cell": {"a": 6.107, "c": 12.094}, "sites": [["Ta", "8d", 0.2348, 0.25, 0.125], ["Fe", "4a", 0, 0, 0], ["Pt", "4b", 0, 0, 0.5], ["Sn", "8d", 0.7638, 0.25, 0.125]], "relaxed_in": "r²SCAN", "starting_structure": "a calculated one from the Open Quantum Materials Database"}, "values": {"conductivity_W_per_m_K": 5.1, "conductivity_by_axis_W_per_m_K": {"a": 5.3, "b": 5.3, "c": 4.7}, "isotopically_pure_conductivity_W_per_m_K": 5.1, "conductivity_in_100_nm_grains_W_per_m_K": 3.4, "conductivity_by_axis_within_one_100_nm_grain_W_per_m_K": {"a": 3.6, "b": 3.6, "c": 3.2}, "frequency_below_which_heat_is_carried_in_100_nm_grains_cm-1": {"50%": 66, "90%": 136}, "percent_of_heat_by_the_lowest_three_branches_in_100_nm_grains": 68, "lattice_thermal_diffusivity_mm2_per_s": 2.3, "isochoric_heat_capacity_MJ_per_m3_K": 2.17, "heat_carriers": {"median_free_path_nm": 36, "median_speed_km_per_s": 2.4, "median_lifetime_ps": 13, "percent_of_heat_capacity_that_carries_half_the_heat": 1.1}, "frequency_below_which_heat_is_carried_cm-1": {"50%": 56, "90%": 126}, "percent_of_heat_by_frequency_cm-1": {"0 to 20": 5, "20 to 40": 27, "40 to 60": 22, "60 to 80": 19, "80 to 100": 9, "100 to 120": 5, "120 to 140": 6, "140 to 160": 2, "over 160": 4}, "percent_of_heat_by_branch": {"1": 23, "2": 25, "3": 31, "4": 3, "5": 1, "6": 1, "7 to 36": 17}, "modes_that_carry_the_most_heat": [{"branch": 3, "at": "q = (1/9, 0, 0)", "equivalent_wavevectors": 4, "frequency_cm-1": 29, "speed_km_per_s": 4.8, "lifetime_ps": 62, "percent_of_heat": 5.1}, {"branch": 3, "at": "q = (1/9, 0, 1/5)", "equivalent_wavevectors": 8, "frequency_cm-1": 39, "speed_km_per_s": 4.6, "lifetime_ps": 35, "percent_of_heat": 4.5}, {"branch": 3, "at": "q = (1/9, 1/9, 1/5)", "equivalent_wavevectors": 8, "frequency_cm-1": 48, "speed_km_per_s": 4.5, "lifetime_ps": 23, "percent_of_heat": 2.5}, {"branch": 2, "at": "q = (1/9, 0, 1/5)", "equivalent_wavevectors": 8, "frequency_cm-1": 22, "speed_km_per_s": 2.6, "lifetime_ps": 54, "percent_of_heat": 2.1}, {"branch": 3, "at": "q = (2/9, 1/9, 1/5)", "equivalent_wavevectors": 16, "frequency_cm-1": 68, "speed_km_per_s": 4.2, "lifetime_ps": 13, "percent_of_heat": 2.0}, {"branch": 3, "at": "q = (0, 0, 1/5)", "equivalent_wavevectors": 2, "frequency_cm-1": 27, "speed_km_per_s": 4.8, "lifetime_ps": 54, "percent_of_heat": 1.9}, {"branch": 1, "at": "q = (1/9, 0, 0)", "equivalent_wavevectors": 4, "frequency_cm-1": 15, "speed_km_per_s": 2.5, "lifetime_ps": 87, "percent_of_heat": 1.9}, {"branch": 3, "at": "q = (1/9, 1/9, 0)", "equivalent_wavevectors": 4, "frequency_cm-1": 41, "speed_km_per_s": 4.6, "lifetime_ps": 28, "percent_of_heat": 1.8}], "heat_capacity_weighted_anharmonic_linewidth_percent_of_frequency": 1.1, "cubic_forces_at_classical_thermal_displacements_percent_of_harmonic": 17, "four_phonon_percent_of_heat_carrying_phonons_scattering": 5, "tunnelling_percent_of_conductivity": 4}, "ground_state": {"method": "r²SCAN", "program": "dft", "energy_above_hull_meV_per_atom": 9, "magnetic_order": "none"}, "notes_on_the_results": {"notes": ["The conductivity would be 5% higher without four-phonon scattering, and unchanged in the relaxation-time approximation.", "Our own correction for the longest sound waves, which phono3py's mesh samples poorly, gives 11% of the conductivity.", "The grains' walls are taken to scatter every phonon. The conductivity in grains includes 0.22 W/(m K) of tunnelling, which was calculated again with the walls' scattering added to the modes' widths. The values by axis within one grain include tunnelling.", "Tunnelling isn't calculated again for the mean values without four-phonon scattering and with one isotope of each element, but is held at 0.22 W/(m K).", "By the fitted force constants, the lowest optical mode at Γ is 97 cm⁻¹, with 64% of its kinetic energy on Ta and 36% on Sn; and the lowest mode of the waves that double the cell, at the zone-boundary point q = (0, 0, 1), is 60 cm⁻¹, moving the atoms mostly perpendicular to c, with 43% of its kinetic energy on Ta, 30% on Sn and 22% on Pt. A mode can be low because its atoms are heavy, so these shares needn't show which atom is held most loosely.", "A separate calculation of its harmonic spectrum, by frozen waves, found no imaginary mode at its own wavevectors.", "The remaining notes are on the crystal's structure and ground state.", "The crystal lies 9 meV per atom above another structure of this formula, one from our own calculations in space group R3m."]}, "run_times": {"this_property": ["Drawing of randomly displaced supercells: 2 s on 4 vCPUs (Intel Xeon).", "r²SCAN single point, 112 runs: from 8 s (36 atoms, 12 k-points) to 59 s (60 atoms, 6 k-points) on 16 vCPUs (AMD EPYC), summing to 42 min.", "r²SCAN single point, 10 runs (36 atoms, 9 k-points): 36 to 39 s each on 4 vCPUs (AMD EPYC), summing to 6.2 min.", "r²SCAN DFPT permittivity and Born charges with their ground state (12 atoms, 5×5×5 k-mesh, further k-points of its own for the field's response): 36 s on 16 vCPUs (AMD EPYC).", "phono3py and FourPhonon, phonon Boltzmann transport with three-phonon scattering and randomly sampled four-phonon processes, after a fit of force constants to given forces (12 atoms, 810 three-phonon q-points): 4.0 min on 16 vCPUs (AMD EPYC).", "Together these used 13 vCPU-hours."]}}